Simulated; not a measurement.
{"formula": "LaMg2Al2", "space_group": "I4/mmm", "property": "relaxed structure and formation energy", "method": {"name": "r²SCAN", "program": "dft", "known_error": "On alloys and other crystals with few anions or none in our tests, it missed measured formation enthalpies by 0.05 eV per atom and volumes by 1.5% on average. Its competing phases and elements may have used any of our builds. Put on one zero, their energies agreed within 0.13 meV per atom in nine of ten, but about one magnetic run in fifty ended in another state."}, "notes": ["A learned potential took the relaxation's first steps, and DFT finished it. No distortion of lower symmetry was looked for, except any that an order of spins or orbitals brings, so the crystal may be unstable against one.", "The hull is built from a list of measured and predicted phases of these elements, in the same method. Most of those were relaxed by a learned potential and then loosely by DFT, which in a few left the potential's cell as it was.", "The states at the Fermi level are averaged over about 0.1 eV.", "The formation energy is relative to double hcp La, hcp Mg and fcc Al.", "Our list of phases has no other structure of this formula, so none was compared."], "values": {"formation_energy_eV_per_atom": -0.3, "energy_above_hull_meV_per_atom": 24, "cohesive_energy_eV_per_atom": 3.21, "band_gap_eV": 0.0, "states_at_fermi_level_per_eV_per_atom": 0.32, "unenhanced_sommerfeld_coefficient_mJ_per_K2_per_mol_of_atoms": 0.75, "density_g_per_cm3": 3.31, "volume_Å3_per_atom": 24.25, "magnetic_order": "none", "dimensions_of_bonding": 3, "is_polar": false, "nearest_neighbours_Å": {"Al–Al": 2.53, "Mg–Al": 2.84, "La–Al": 3.42}, "neighbours": {"La": "8 Al at 3.42 Å and 8 Mg at 3.76 Å", "Mg": "4 Al at 2.84 Å, 4 Mg at 3.17 Å and 4 La at 3.76 Å [distorted cuboctahedron]", "Al": "1 Al at 2.53 Å, 4 Mg at 2.84 Å and 4 La at 3.42 Å"}, "lowest_mixture_of_other_formulas": [{"formula": "LaAl2", "space_group": "Fd-3m", "share_of_atoms": 0.6, "formation_energy_eV_per_atom": -0.541, "structure_is_from": "the Materials Project"}, {"formula": "Mg", "share_of_atoms": 0.4}], "energy_above_that_mixture_meV_per_atom": 24}, "structure": {"cell": {"a": 4.485, "c": 12.052}, "sites": [["La", "2a", 0, 0, 0], ["Mg", "4d", 0, 0.5, 0.25], ["Al", "4e", 0, 0, 0.3949]], "relaxed_in": "r²SCAN", "before_relaxation": {"source": "a calculated one from the Alexandria database", "space_group": "I4/mmm", "cell": {"a": 4.488, "c": 12.035}, "sites": [["La", "2a", 0, 0, 0], ["Mg", "4d", 0, 0.5, 0.25], ["Al", "4e", 0, 0, 0.3946]]}}, "notes_on_the_results": {"notes": ["The relaxed crystal is itself among the listed phases, one from Alexandria.", "No lower state came from starting with parallel or opposed spins."]}, "run_times": {"relaxation_and_ground_state": ["The learned potential PET-MAD, first guess at the structure, which DFT may not use (5 atoms): 13 s on 4 vCPUs (AMD EPYC).", "r²SCAN single point, 8 runs: from 5 s (5 atoms, 256 k-points, light settings) to 13 s (10 atoms, 128 k-points, spin-polarised, light settings) on 4 vCPUs (AMD EPYC), summing to 68 s.", "r²SCAN single point (10 atoms, 144 k-points, spin-polarised, light settings): 8 s on 16 vCPUs (AMD EPYC).", "r²SCAN relaxation (5 atoms, 288 k-points, 6 steps): 13 s on 4 vCPUs (AMD EPYC).", "r²SCAN single point with band energies (5 atoms, 400 k-points, bands at 172 k-points): 9 s on 4 vCPUs (AMD EPYC).", "Together these used 9.0 vCPU-minutes."]}}